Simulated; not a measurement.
{"formula": "Hg2GeO4", "space_group": "Fddd", "property": "self-trapping of a carrier as a small polaron", "of": {"carrier": "electron"}, "method": {"name": "r²SCAN+rVV10 supercell at one k-point, searched from several distortions in PBEsol, with the carrier's self-interaction avoided by taking its energy from an orbital of the distorted, neutral cell and its forces from a run with a twentieth of it", "program": "VASP 6.6.1, with our DFT code for the permittivities", "known_error": "In 34 cases in oxides and halides, of which only three were free holes, it agreed with measurement on whether a carrier traps itself."}, "notes": ["A starting distortion around a single atom was calculated for Hg, and for no other element.", "The values leave out spin–orbit coupling.", "The remaining notes are on the crystal's structure and ground state.", "The gap in r²SCAN+rVV10 is typically 20 to 30% too narrow, by our tests."], "caution": "The crystal's structure or ground state is in some doubt; see the notes after the results.", "values": {"trapping_energy_eV": 0.0}, "structure": {"origin_choice": 2, "cell": {"a": 6.639, "b": 10.483, "c": 11.529}, "sites": [["Hg", "16f", 0.125, 0.4512, 0.125], ["Ge", "8a", 0.125, 0.125, 0.125], ["O", "32h", 0.0187, 0.268, 0.4584]], "relaxed_in": "r²SCAN+rVV10", "starting_structure": "a measured one from the Crystallography Open Database"}, "ground_state": {"method": "r²SCAN+rVV10", "program": "our DFT code", "energy_above_hull_meV_per_atom": 18, "magnetic_order": "none"}, "notes_on_the_results": {"notes": ["The supercell has 56 atoms, and its images lie 10.2 Å apart. In that cell, at one mean-value k-point, away from Γ, VASP relaxed two starting distortions with PBEsol, in which none bound the electron, and then the likeliest of them with r²SCAN+rVV10. In r²SCAN+rVV10, at that k-point, the undistorted cell's lowest empty orbital is 52% on O, 41% on Hg and 7% on Ge, counting only what lies within spheres about the atoms, which would miss much of it if it is s-like.", "No self-trapped electron was found. From the likeliest starting structure it spread too far to count as localised in both functionals, even when the forces that it exerts on the atoms were artificially increased. So the trapping energy is given as 0. A large polaron, wider than the cell, isn't ruled out.", "The remaining notes are on the crystal's structure and ground state.", "Learned potentials relaxed some other structures of this formula and put them higher, and DFT didn't calculate them, so one may still be lower."]}, "run_times": {"this_property": ["Our DFT code, r²SCAN single point, 2 runs (14 atoms): 8 s (45 k-points) and 15 s (6×6×6 k-mesh) on 4 vCPUs (AMD EPYC).", "Our DFT code, r²SCAN single point with band energies, 2 runs (14 atoms, 45 k-points): 8 s (bands at 12 k-points) and 14 s (bands at 58 k-points) on 4 vCPUs (AMD EPYC).", "Our DFT code, r²SCAN DFPT Γ-point phonons, permittivity and Born charges with their ground state (14 atoms, 5×5×5 k-mesh, further k-points of its own for the field's response): 86 s on 16 vCPUs (AMD EPYC)."]}}